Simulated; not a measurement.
{"capacitor": "A film of polar (Pca2₁) HfO₂ (111), 6 cation planes thick, at the polar bulk's lattice, between Mo-ended MoN(0001) electrodes", "model": "It's a periodic stack at 0 K, which starts as one domain with abrupt, coherent interfaces, though the search may move their outermost anions. One slab of the electrode joins the film's top to the next image's bottom, which shorts the capacitor. The cell's area is 44.9 Å², each plane has 4 of the film's cations, and the electrodes are strained onto it. Unless a change is named, the film starts stoichiometric, with each face ending in a whole plane of O, one for each outermost cation. Its polar axis is at about 55° to its normal. Polarisation is counted from the cubic fluorite's, with every O kept between its two planes of cations.", "method": "Plane-wave PAW DFT in VASP 6.6.1 at 520 eV, with 4 irreducible k-points, Gaussian smearing of 0.15 eV and no spin. For each face the learned potential PET-MAD proposed structures, from a basin-hopping search of the registry and the outermost atoms' places, at one orientation of the electrode. Where it found several low ones, they were ranked by three DFT steps each, in a film of 4 cation planes whose middle was held as in the bulk. The whole stack's atoms and its third cell vector were then relaxed in r²SCAN+rVV10, with PET-MAD proposing the steps. Every other method is a single point on that structure. A barrier is the distance from the Fermi level to the film's band edge, extrapolated to its outermost cations along the straight line of the electrostatic potential at its middle's atoms, whose slope is the field. In a polar (001) fluorite that line is fitted with a tail from each face, which falls to 31% a plane, so its field is the one that the middle would have without the faces' distortions. r²SCAN+rVV10's edges are those of a crystal that repeats the film's middle, on a Γ-centred mesh and without spin–orbit coupling. Each other method's edges are those, moved by its difference from r²SCAN+rVV10 in the bulk. r²SCAN+rVV10, PBEsol, LDA and RPBE, whose gaps are too small, are each self-consistent in the whole stack, as is TASK, whose gap is wider. The values with HSE06's edges keep r²SCAN+rVV10's potential and Fermi level in the stack. The polarisation is the Berry phase of the crystal that repeats the middle, and the displacement field adds the electrons' response to the film's field, by PBEsol's optical permittivity. A layer's offset is null where it lacks a fifth or more of the bulk's anions. A contact is a pair within 1.2 times the sum of its covalent radii, and isn't a bond where anions lie between two metals.", "known_errors": "These ideal interfaces miss our marks against measured ones, which are rough, oxidised and full of defects. Our 52 barriers with HSE06's edges are a mean of 0.6 eV (28%) off, counting three that we couldn't calculate as wholly wrong, and their changes between electrodes 0.47 eV (94%), with 71% of signs right. In GaN the Fermi level always came out too near the valence band, by up to 1.2 eV. In our own tests, HSE06 in the whole stack differed from its edges alone by a mean of 0.15 eV, and by up to 0.7 (25%). An electrode twice as thick moved two stacks' barriers by up to 0.07 eV (3%), and Quantum ESPRESSO matched VASP's PBEsol barriers to a mean of 0.01 eV (under 1%). The barriers' changes on switching also miss our mark. Eight are a mean of 0.7 eV (130%) from measured ones, which is worse than guessing no change. SrRuO₃'s screening length on BaTiO₃ is 2.1 and 3.4 times two measured ones. An electrode twice as thick moved two stacks' changes by 0.05 eV (14 and 10%). Faces of nearly the same energy can have very different barriers, and the search can miss a lower one. Between HfO₂, Hf₀.₅Zr₀.₅O₂ and ZrO₂ on one electrode, beyond the usual shift between those films, 30% of the barriers differed by over 0.25 eV (14% of their mean), and the worst by 2.5 eV, which can reverse the change on switching. So such a difference may come from the face that was found, and not from the film or electrode.", "numerical_checks": "The relaxation took 7 DFT points, and left a largest force of 0.016 eV/Å. A single point with spin, repeated with a tighter tolerance as it hadn't settled, ended with no moment over 0.05 µB. A finer k-mesh moves PBEsol's barriers by up to 0.024 eV (0.5% of its gap), and the voltage across the film from -0.097 to -0.101 V (by 5%).", "doubts": ["The electrode is strained by up to 5.9%."], "the_film's_bulk": {"lattice": "stress-free", "atoms_in_its_cell": 12, "that_cell's_r²SCAN+rVV10_edges_A": [5.221, 5.012, 5.035], "angles_deg": [90.0, 90.0, 90.0], "gaps_eV": {"r²SCAN+rVV10": 4.95, "PBEsol": 4.36, "LDA": 4.28, "RPBE": 4.54, "TASK": 5.82, "HSE06": 6.12}, "the_polar_phase's_r²SCAN+rVV10_polarisation_across_the_film_uC_per_cm2": 32.0, "its_PBEsol_optical_permittivity": 5.09}, "the_electrodes": {"crystal": "NiAs-type MoN", "face": "Mo-ended MoN(0001)", "r²SCAN+rVV10_bulk_a_b_c_A": [2.852, 2.852, 5.681], "principal_strains_to_fit_the_film_percent": [-3.4, -5.9], "atomic_planes": 9, "atoms_in_its_first_plane": {"Mo": 7}}, "on_switching": {"about": "The downward state is the upward one inverted. Each polarity has its own lowest interfaces, so these include any change in their bonding or registry, which a real electrode may not follow. The effective screening length is ε₀ times the barrier's change over the displacement field's, and is negative where that bonding outweighs the imperfect screening.", "either_electrode": {"electron_barrier_with_the_polarisation_pointing_away_less_towards_it_eV": {"r²SCAN+rVV10": 0.09, "PBEsol": 0.1, "LDA": 0.1, "RPBE": 0.1, "TASK": 0.12, "the_methods_agree_in_sign": "yes", "PBEsol_on_a_finer_k-mesh": 0.1}, "r²SCAN+rVV10_effective_screening_length_A": 0.013}}, "polarised_upwards": {"outcome": "It stays polar, with 98% of the bulk's polarisation across its middle.", "between_the_outermost_cation_planes_A": 14.7, "barriers_at_the_bottom_and_top_eV": {"HSE06's edges on r²SCAN+rVV10's line-up": {"for_electrons": [2.1, 2.0], "for_holes": [4.02, 4.11]}, "r²SCAN+rVV10": {"for_electrons": [1.67, 1.58], "for_holes": [3.27, 3.36]}, "PBEsol": {"for_electrons": [1.44, 1.34], "for_holes": [2.92, 3.02]}, "LDA": {"for_electrons": [1.36, 1.26], "for_holes": [2.92, 3.01]}, "RPBE": {"for_electrons": [1.56, 1.47], "for_holes": [2.98, 3.08]}, "TASK": {"for_electrons": [2.15, 2.03], "for_holes": [3.66, 3.78]}, "PBEsol_on_a_finer_k-mesh": {"for_electrons": [1.46, 1.36], "for_holes": [2.9, 3.0]}}, "upward_field_in_the_film_MV_per_cm": {"r²SCAN+rVV10": -0.6, "PBEsol": -0.7, "LDA": -0.7, "RPBE": -0.7, "TASK": -0.8}, "r²SCAN+rVV10_in_the_middle": {"upward_polarisation_of_its_structure_at_no_field_uC_per_cm2": 31.4, "upward_displacement_field_uC_per_cm2": 31.1, "strain_across_the_film_percent": 0.0}, "r²SCAN+rVV10_cation_planes_from_the_bottom": {"height_A": [0.0, 2.96, 5.9, 8.84, 11.77, 14.7], "cations'_offset_above_their_layer's_anions_A": [0.16, 0.17, 0.16, 0.16, 0.17, 0.15], "that_offset_in_the_bulk_A": [0.17, 0.17, 0.17, 0.17, 0.17, 0.17], "states_at_the_Fermi_level_per_eV_and_cation": [0.048, 0.0025, 0.00015, 0.0003, 0.0061, 0.13], "nearest_phase_of_each_layer": ["polar upwards, but distorted", "polar upwards", "polar upwards", "polar upwards", "polar upwards", "polar upwards, but distorted"], "cations'_mean_Bader_charge_e": [2.5, 2.65, 2.66, 2.66, 2.66, 2.4]}, "r²SCAN+rVV10_interfaces": {"bottom": {"outermost_cations_to_the_electrode's_first_plane_A": 2.86, "that_plane's_buckling_A": 0.23, "outermost_non-metals'_heights_beyond_those_cations_A": {"O": [0.63, 0.73, 0.84, 1.16]}, "contacts_from_the_film_to_the_electrode": [{"pair": "O–Mo", "per_nm2": 15.6, "shortest_and_mean_A": [2.02, 2.23]}, {"pair": "Hf–Mo", "per_nm2": 31.2, "shortest_and_mean_A": [2.99, 3.37]}], "Bader_charge_of_the_electrode's_nearer_half_e_per_nm2": 2.09, "outermost_non-metals'_mean_Bader_charges_e": {"O": -1.28}, "search": "PET-MAD relaxed 192 structures, and DFT tried 4. In J/m² over the chosen one they had 0.00, 0.01, 0.20, 0.03 in r²SCAN+rVV10, roughly, and 0.00, 0.02, 0.12, 0.20 on PET-MAD."}, "top": {"outermost_cations_to_the_electrode's_first_plane_A": 2.76, "that_plane's_buckling_A": 0.2, "outermost_non-metals'_heights_beyond_those_cations_A": {"O": [-0.27, 0.47, 1.05, 1.11]}, "contacts_from_the_film_to_the_electrode": [{"pair": "O–Mo", "per_nm2": 15.6, "shortest_and_mean_A": [2.16, 2.28]}, {"pair": "Hf–Mo", "per_nm2": 35.7, "shortest_and_mean_A": [2.83, 3.39]}], "Bader_charge_of_the_electrode's_nearer_half_e_per_nm2": 0.71, "outermost_non-metals'_mean_Bader_charges_e": {"O": -1.31}, "search": "PET-MAD relaxed 192 structures, and DFT tried 4. In J/m² over the chosen one they had 0.00, 0.16, 0.09, 0.17 in r²SCAN+rVV10, roughly, and 0.00, 0.16, 0.20, 0.27 on PET-MAD."}}, "r²SCAN+rVV10_structure": {"formula": "O48Hf24Mo35N28", "cell_A": [[-3.471, 6.199, 0.0], [-7.237, 0.0, 0.0], [-0.661, -2.876, 32.057]], "only_these_atoms_are_printed": "those from 0.7 Å inside the outermost cations' planes to 3.7 Å outside", "atoms_x_y_z_A": "Mo -6.45 0.07 -2.98; Mo -5.90 2.61 -2.92; Mo -3.97 0.94 -2.89; Mo -7.91 4.40 -2.86; Mo -1.31 1.75 -2.81; Mo -3.31 3.64 -2.78; Mo -5.37 5.33 -2.76; O -5.54 1.12 -1.16; O -7.78 4.38 -0.84; O -1.12 1.55 -0.73; O -3.30 4.11 -0.63; O -5.42 5.27 -0.41; Hf -3.50 6.14 -0.11; Hf -7.24 6.18 -0.06; Hf -5.16 3.18 -0.04; Hf -8.92 3.17 0.21; O -3.59 1.95 0.58; O -5.01 5.44 14.08; O -8.60 3.49 14.42; Hf -6.71 4.27 14.60; Hf -3.20 4.30 14.65; Hf -1.00 1.26 14.74; Hf -4.85 1.35 14.80; O -6.54 0.07 15.17; O -5.01 3.51 15.75; O -2.88 1.72 15.80; Mo -10.05 6.03 17.32; Mo -8.03 4.23 17.46; Mo -5.43 5.04 17.47; Mo -3.92 0.67 17.47; Mo -5.99 2.51 17.47; Mo -3.37 3.31 17.50; Mo -1.43 1.56 17.52"}}, "run_times": ["r²SCAN+rVV10 relaxation of the film's bulk crystal in VASP (12 atoms): 676 s on 32 vCPUs (AMD EPYC).", "r²SCAN+rVV10, PBEsol, LDA, RPBE, TASK band edges of the film's bulk crystal in VASP (12 atoms): 71 s on 32 vCPUs (AMD EPYC).", "HSE06 band edges of the film's bulk crystal in VASP (12 atoms): 1,942 s on 32 vCPUs (AMD EPYC).", "r²SCAN+rVV10 Berry phases and PBEsol optical permittivity of the film's bulk crystal in VASP (12 atoms): 841 s on 32 vCPUs (AMD EPYC).", "r²SCAN+rVV10 relaxation of an electrode's bulk crystal in VASP (4 atoms): 337 s on 16 vCPUs (Intel Xeon).", "search for an interface's structure with the learned potential PET-MAD, 2 runs (99 atoms): 404 to 656 s each on 32 vCPUs (AMD EPYC, Intel Xeon).", "first relaxation of a capacitor with the learned potential PET-MAD, 8 runs (111 to 135 atoms): 16 to 23 s each on 8 vCPUs (AMD EPYC).", "r²SCAN+rVV10 relaxation of a capacitor in VASP, with steps from PET-MAD, 8 runs (111 to 135 atoms): 1,366 to 3,982 s each on 32 vCPUs (AMD EPYC, Intel Xeon).", "r²SCAN+rVV10 single point of a capacitor in VASP, with Bader charges by critic2 (135 atoms): 729 s on 32 vCPUs (AMD EPYC).", "PBEsol, LDA, RPBE single points of a capacitor in VASP (135 atoms): 871 s on 32 vCPUs (AMD EPYC).", "PBEsol single point of a capacitor in VASP (135 atoms): 898 s on 32 vCPUs (AMD EPYC).", "r²SCAN+rVV10 single point of a capacitor with spin in VASP (135 atoms): 1,563 s on 32 vCPUs (Intel Xeon).", "tighter r²SCAN+rVV10 single point of a capacitor with spin in VASP (135 atoms): 4,813 s on 32 vCPUs (Intel Xeon).", "TASK single point of a capacitor in VASP (135 atoms): 828 s on 32 vCPUs (AMD EPYC).", "r²SCAN+rVV10 band edges and Berry phase of a crystal that repeats the film's middle in VASP (12 atoms): 75 s on 32 vCPUs (AMD EPYC)."]}